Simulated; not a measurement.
{"formula": "Sr3Pt3Zn8", "space_group": "Immm", "property": "optical response and colour of a metal", "method": {"name": "r²SCAN", "program": "dft", "known_error": "In our tests on 21 metals, its reflectance near 633 nm missed the measured one by 4 percentage points in the median, but by 19 to 28 in copper, TiN and AuAl₂, and in an earlier test by 38 in VN."}, "notes": ["The spectrum is that of independent particles, without local fields or spin–orbit coupling. The free electrons' damping isn't calculated, but taken as 0.1 eV. The transitions between bands are smeared by 0.1 eV, and their lifetimes, which would smooth peaks and dips, are left out.", "A reflectance is a flat surface's at normal incidence, and the colour is that of its mirror reflection in daylight. They and ε are means over polarisations. The film is free-standing and has that mean ε, and the sunlight is AM1.5G. The sphere is far smaller than the wavelength, and a value for a range is a mean over photon energy.", "The lowest plasmon is taken as the first energy at which ε₁ rises through zero with an ε₂ under 2, or under 5 if that zero is sharp. The strongest peak of energy loss can lie far higher. Over 8 eV ε₁ often grazes zero, so the plasmon can be many eV wide, and another zero could have counted. Its energy hasn't been tested against measurement."], "caution": "The crystal's structure or ground state is in some doubt; see the notes after the results.", "values": {"unscreened_plasma_energy_of_free_electrons_eV": 4.44, "least_unscreened_plasma_energy_over_polarisations_eV": 3.56, "polarisation_of_plasmon_and_onset": "along c", "lowest_plasmon_eV": 10.81, "interband_onset_eV": null, "reflectance_percent": {"450 nm": 50, "550 nm": 58, "633 nm": 63, "650 nm": 64}, "permittivity_at_633_nm": {"ε1": -7.1, "ε2": 14}, "interband_ε2": {"0.5 eV": 69, "0.75 eV": 47, "1 eV": 27, "1.25 eV": 20, "1.5 eV": 16, "2 eV": 13, "3 eV": 7.9, "5 eV": 4.4}, "plasmonic_quality_−ε1/ε2_at_633_nm": 0.51, "colour_CIELAB": {"L*": 81, "a*": 1, "b*": 8, "C*": 8}, "sunlight_absorbed_by_an_opaque_piece_percent": 36, "daylight_through_a_10_nm_film_percent": 34, "width_of_hyperbolic_range_eV": 0.0, "absorption_of_a_small_sphere_in_water_um2_per_um3": {"400 to 700 nm": 25, "700 to 1350 nm": 5.7}, "mean_interband_ε2_from_800_to_2500_nm": 33}, "structure": {"cell": {"a": 4.364, "b": 10.356, "c": 12.748}, "sites": [["Sr", "2a", 0, 0, 0], ["Sr", "4i", 0, 0, 0.3341], ["Pt", "2d", 0.5, 0, 0.5], ["Pt", "4h", 0, 0.2538, 0.5], ["Zn", "8l", 0, 0.2837, 0.1076], ["Zn", "8l", 0, 0.3141, 0.3064]], "relaxed_in": "r²SCAN", "starting_structure": "a calculated one from the Alexandria database"}, "ground_state": {"method": "r²SCAN", "program": "dft", "energy_above_hull_meV_per_atom": 78, "magnetic_order": "none"}, "notes_on_the_results": {"notes": ["The free electrons' plasma energy is 4.44 eV (4.4 along a, 3.6 along b and 5.2 along c). The plasmon is given for light polarised along c, where the crystal conducts best. With the transitions between bands, the lowest plasmon lies at 10.81 eV, where that polarisation's ε₁ rises through zero and ε₂, with the free electrons' part, is 1.0.", "For light polarised along c, the ε₂ of the transitions between bands is already over 1 at 0.3 eV, the lowest energy that is looked at, so no onset is given. A clear window, in which it stays under 1 just above the plasmon, is looked for only where the plasmon lies under 5 eV.", "At 633 nm, by axis, ε is −5.6 + 22i along a, −2.8 + 12i along b and −13 + 6.8i along c. Depending on the polarisation, it reflects 60% along a, 51% along b and 79% along c, a contrast of 28 points.", "The absorption of a small sphere of it in water has no strong, clear peak between 0.5 and 5 eV, but rises to 105 μm² per μm³ by 5 eV. The sphere's plasmon needs ε₁ near −3.5 and a small ε₂.", "From 6.67 eV to 7.70 eV, ε₁ is negative for one polarisation and positive for another, and that is the widest of several such stretches. But to count as hyperbolic it has to be larger in size than ε₂ in both, and no such range is 0.05 eV wide. Within that stretch it comes nearest at 7.48 eV, where ε is −0.31 + 3.1i along a, 0.27 + 3.2i along b and −0.86 + 2.4i along c.", "The remaining notes are on the crystal's structure and ground state.", "The crystal's relaxation moved far from the starting structure."]}, "run_times": {"this_property": ["r²SCAN single point with independent-particle optics (14 atoms, 288 k-points, 144-point k-mesh for the optics, 205 bands, k·p interpolation between the k-points): 47 s on 16 vCPUs (AMD EPYC)."]}}